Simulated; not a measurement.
{"formula": "Rb2CrMoN4", "space_group": "R3", "property": "relaxed structure and formation energy", "method": {"name": "r²SCAN", "program": "dft", "known_error": "On compounds other than oxides and halides in our tests, it missed measured formation enthalpies by 0.06 eV per atom and volumes by 1.6% on average. Its competing phases and elements may have used any of our builds. Put on one zero, their energies agreed within 0.13 meV per atom in nine of ten, but about one magnetic run in fifty ended in another state."}, "notes": ["A learned potential took the relaxation's first steps, and DFT finished it. No distortion of lower symmetry was looked for, except any that an order of spins or orbitals brings, so the crystal may be unstable against one.", "The hull is built from a list of measured and predicted phases of these elements, in the same method. Most of those were relaxed by a learned potential and then loosely by DFT, which in a few left the potential's cell as it was.", "In our tests the cohesive energies of 22 transition metals missed by 0.4 eV per atom on average, and a compound carries its elements' errors in proportion.", "A label such as Rb1 counts that element's sites, in the structure's order.", "Our list of phases has no other structure of this formula, so none was compared.", "One of its competing phases is an azide, and r²SCAN makes azides too stable beside N₂. In our tests without dispersion, 11 metal azides all came out below their measured formation enthalpies (Gray and Waddington, 1956, Proc. R. Soc. Lond. A 235, 106), by 0.5 to 1.1 eV for each N₃ group. So an azide can seem stable though the real one would release energy by giving off N₂.", "Its gap is called direct or indirect in the zone of the magnetic cell, which is twice as large as the crystal's primitive cell and folds its bands.", "r²SCAN can choose the wrong magnetic order, or give one to a crystal that really has none."], "caution": "Some of these results are doubtful; see the notes after them.", "structure": {"cell": {"a": 5.817, "c": 14.485}, "sites": [["Rb", "3a", 0, 0, 0], ["Rb", "3a", 0, 0, 0.2559], ["Cr", "3a", 0, 0, 0.5021], ["Mo", "3a", 0, 0, 0.7541], ["N", "3a", 0, 0, 0.6262], ["N", "9b", 0.0056, 0.5754, 0.1286]], "relaxed_in": "r²SCAN", "before_relaxation": {"source": "a calculated one from the Open Quantum Materials Database", "space_group": "I-4", "cell": {"a": 5.846, "c": 8.461}, "sites": [["Rb", "2a", 0, 0, 0], ["Rb", "2c", 0, 0.5, 0.25], ["Cr", "2b", 0, 0, 0.5], ["Mo", "2d", 0, 0.5, 0.75], ["N", "8g", 0.0486, 0.2428, 0.6216]]}}, "values": {"formation_energy_eV_per_atom": -0.584, "energy_above_hull_meV_per_atom": 26, "cohesive_energy_eV_per_atom": 4.31, "band_gap_eV": 0.12, "gap_is_direct": false, "least_direct_gap_eV": 0.61, "density_g_per_cm3": 4.4, "volume_Å3_per_atom": 17.69, "magnetic_order": "antiferromagnetic", "kind_of_order_is_decided_in_this_method": true, "net_moment_μB_per_formula_unit": 0.0, "dimensions_of_bonding": 3, "is_polar": true, "nearest_neighbours_Å": {"Cr–N": 1.8, "Mo–N": 1.85, "Rb–N": 3.1}, "neighbours": {"Rb1": "9 N (3 at 3.11, 3 at 3.41 and 3 at 3.45 Å) [3 more N at 3.82 Å]", "Rb2": "9 N (3 at 3.10, 3 at 3.40 and 3 at 3.44 Å) [3 more N at 3.81 Å]", "Cr": "4 N at 1.80 Å [CrN₄ tetrahedron]", "Mo": "4 N (1 at 1.85 and 3 at 1.86 Å) [MoN₄ tetrahedron]", "N1": "1 Cr at 1.80 Å, 1 Mo at 1.85 Å (Cr–N–Mo 180°) and 6 Rb (3 at 3.40 and 3 at 3.41 Å)", "N2": "1 Cr at 1.80 Å, 1 Mo at 1.86 Å (Cr–N–Mo 153°) and 4 Rb at 3.10 to 3.45 Å"}, "shortest_distances_of_other_pairs_Å": {"Rb–Rb": 3.54, "Cr–Mo": 3.56, "Rb–Mo": 3.56, "Rb–Cr": 3.57}, "lowest_mixture_of_other_formulas": [{"formula": "Rb10Mo6N15", "space_group": "R-3c", "share_of_atoms": 0.646, "formation_energy_eV_per_atom": -0.574, "structure_is_by_analogy": true}, {"formula": "CrN", "space_group": "Fm-3m", "share_of_atoms": 0.188, "formation_energy_eV_per_atom": -0.862, "structure_is_from": "the Materials Project"}, {"formula": "RbCrN2", "space_group": "Cmce", "share_of_atoms": 0.125, "formation_energy_eV_per_atom": -0.567, "structure_is_from": "our own calculations"}, {"formula": "RbN3", "space_group": "I4/mcm", "share_of_atoms": 0.042, "formation_energy_eV_per_atom": -0.183, "structure_is_from": "the Materials Project"}], "energy_above_that_mixture_meV_per_atom": 26}, "notes_on_the_results": {"notes": ["The crystal's relaxation began in space group I-4 with 8 atoms in the primitive cell, and didn't keep that symmetry.", "Through its 4 N, Cr shares corners with 4 Mo. Through its 4 N, Mo shares corners with 4 Cr. That count leaves out Rb.", "The formation energy is relative to bcc Rb, antiferromagnetic bcc Cr, bcc Mo and N₂ molecules.", "Calculated moments can open a gap as narrow as this crystal's in one that is really a metal, as r²SCAN's do in TaSe₂, though a real gap may also be wider."]}, "run_times": {"relaxation_and_ground_state": ["The learned potential PET-OMat, first guess at the structure, which DFT may not use (8 atoms): 13 s on 4 vCPUs (Intel Xeon).", "r²SCAN single point, 5 runs (8 atoms): from 10 s (300 k-points, light settings) to 30 s (300 k-points, spin-polarised, light settings) on 4 vCPUs (Intel Xeon), summing to 1.7 min.", "r²SCAN single point, 12 runs (spin-polarised): from 11 s (16 atoms, 150 k-points, light settings) to 72 s (16 atoms, 256 k-points, light settings) on 16 vCPUs (Intel Xeon), summing to 6.0 min.", "r²SCAN relaxation, 5 runs: from 8 s (8 atoms, 300 k-points, 6 steps) to 1.7 min (16 atoms, 168 k-points, spin-polarised, 8 steps) on 16 vCPUs (Intel Xeon), summing to 3.5 min.", "r²SCAN single point with band energies, 3 runs (16 atoms, 168 k-points, spin-polarised): from 49 s (bands at 60 k-points) to 3.0 min (bands at 274 k-points) on 16 vCPUs (Intel Xeon), summing to 5.9 min.", "Together these used 4.3 vCPU-hours."]}}